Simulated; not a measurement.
{"formula": "Rb2SnI2Br2", "space_group": "I4/mmm", "property": "band gap", "method": {"name": "HSE06, without phonons or spin–orbit coupling, but for the values that name the coupling", "program": "dft", "known_error": "In our tests on 31 oxides and halides of Zn, Cd, Ga, In, Ge, Sn or Sb, HSE06's gap was nearly always narrower than the measured one, by 0.55 eV on average."}, "notes": ["The change that spin–orbit coupling makes to the gap is from HSE06 made self-consistent with it.", "If this is a halide perovskite, its gap with the coupling is far too narrow: in our tests by 0.5 eV with germanium, and in static cubic cells by 1.1 to 2.1 with tin and 1.5 with lead.", "Coordinates of k are in the reciprocal axes of the conventional cell."], "values": {"band_gap_eV": 1.44, "gap_type": "direct", "valence_top_at": "zone-boundary point k = (0.5, 0.5, 0)", "conduction_bottom_at": "zone-boundary point k = (0.5, 0.5, 0)", "least_direct_gap_eV": 1.44, "band_gap_with_spin_orbit_eV": 1.25, "least_direct_gap_with_spin_orbit_eV": 1.25}, "structure": {"cell": {"a": 5.711, "c": 18.327}, "sites": [["Rb", "4e", 0, 0, 0.3683], ["Sn", "2a", 0, 0, 0], ["I", "4e", 0, 0, 0.1713], ["Br", "4c", 0, 0.5, 0]], "relaxed_in": "r²SCAN+rVV10", "starting_structure": "a calculated one from the Open Quantum Materials Database"}, "ground_state": {"method": "r²SCAN+rVV10", "program": "dft", "energy_above_hull_meV_per_atom": 33, "band_gap_eV": 1.17, "band_gap_with_spin_orbit_eV": 0.99, "magnetic_order": "none"}, "run_times": {"this_property": ["HSE06 single point with band energies (7 atoms, 75 k-points, bands at 2 k-points): 19 s on 16 vCPUs (Intel Xeon).", "HSE06 single point (7 atoms, 16 k-points): 11 s on 16 vCPUs (Intel Xeon).", "HSE06+SOC single point (7 atoms, 16 k-points): 37 s on 16 vCPUs (Intel Xeon).", "Together these used 18 vCPU-minutes."]}}